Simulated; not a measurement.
{"formula": "La8Sn2Si", "space_group": "C2/m", "property": "Bader charges", "method": {"name": "r²SCAN, with Bader's analysis of the density", "program": "our DFT code", "known_error": "In our tests on over 100 crystals, our DFT code's and VASP's mean charges of an element differed by 0.01 e in the median, and by about 0.3 e at most, in perchlorates, where our DFT code's match a calculation with all the electrons."}, "notes": ["Sites are numbered by element in the order of the structure's list, and are given only where an element's atoms differ by 0.05 e or more.", "A Bader charge is not an oxidation state: in a salt it's usually smaller, and in an alloy it also counts how the atoms share the space.", "Our own script averages the atoms' charges, and gives any maximum of the density on a bond between two like atoms of a non-metal or metalloid to those atoms.", "Electrons between the atoms, as in an electride, count as an atom's unless the density has a maximum there.", "The values leave out spin–orbit coupling."], "caution": "The crystal's structure or ground state is in some doubt; see the notes after the results.", "values": {"mean_charges_e": {"La": 0.72, "Sn": -1.88, "Si": -2.03}, "charges_of_unlike_sites_e": {"La1": 0.51, "La2": 0.86, "La3": 0.75, "La4": 0.77}, "mean_basin_volumes_Å3": {"La": 29.8, "Sn": 41.0, "Si": 33.5}}, "structure": {"cell": {"a": 19.74, "b": 5.37, "c": 7.028, "beta": 108.18}, "sites": [["La", "4i", 0.0846, 0, 0.4586], ["La", "4i", 0.1523, 0, 0.9946], ["La", "4i", 0.2789, 0, 0.6957], ["La", "4i", 0.4999, 0, 0.2289], ["Sn", "4i", 0.3313, 0, 0.2727], ["Si", "2a", 0, 0, 0]], "relaxed_in": "r²SCAN", "starting_structure": "a calculated one from the Alexandria database"}, "ground_state": {"method": "r²SCAN", "program": "our DFT code", "energy_above_hull_meV_per_atom": 76, "magnetic_order": "ferromagnetic", "kind_of_order_is_decided_in_this_method": false}, "notes_on_the_results": {"notes": ["The remaining notes are on the crystal's structure and ground state.", "The magnetic order is undecided, since the lowest states are too close to rank with confidence. DFT often gives a metal weak moments that the real one lacks, so this one's may not be real."]}, "run_times": {"this_property": ["Our DFT code, r²SCAN single point with Bader charges (11 atoms, 280 k-points, spin-polarised): 1.7 min on 16 vCPUs (Intel Xeon)."]}}